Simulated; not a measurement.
{"formula": "Ca2ScGaS5", "space_group": "Cmc2_1", "property": "large polarons", "method": {"name": "r²SCAN, by Fröhlich's model and Feynman's solution of it, from the band masses, the Born charges and the vibrations at Γ", "program": "dft", "known_error": "In our tests on six simple semiconductors and halides, the electrons' coupling lay within 20% of the value that follows from measurements in five (listed by Devreese, arXiv:cond-mat/0004497) and was half of it in CuCl (whose measured phonon we took from memory), and holes, edges of d or f bands and compounds of Pb, Bi or Po weren't tested."}, "notes": ["Masses are in electron masses, at the polar phonons' energy from each band edge, and α is the Fröhlich coupling. The model leaves out short-range forces, which can trap a carrier whatever its α.", "Here k is in the reciprocal vectors of the cell that is given.", "The remaining notes are on the crystal's structure and ground state.", "The gap in r²SCAN is typically 20 to 30% too narrow, by our tests."], "structure": {"cell": {"a": 3.762, "b": 16.899, "c": 11.946}, "sites": [["Ca", "4a", 0, 0.1141, 0], ["Ca", "4a", 0, 0.1299, 0.3563], ["Sc", "4a", 0, 0.2108, 0.6486], ["Ga", "4a", 0, 0.4425, 0.2409], ["S", "4a", 0, 0.0482, 0.6309], ["S", "4a", 0, 0.289, 0.0045], ["S", "4a", 0, 0.3119, 0.3007], ["S", "4a", 0, 0.3567, 0.6725], ["S", "4a", 0, 0.497, 0.9045]], "relaxed_in": "r²SCAN", "starting_structure": "a calculated one from the Alexandria database"}, "values": {"electron_frohlich_coupling": 1.82, "electron_polaron_binding_meV": 68, "electron_polaron_mass_m_e": 0.91, "hole_frohlich_coupling": 2.02, "hole_polaron_binding_meV": 77, "hole_polaron_mass_m_e": 1.5, "mean_longitudinal_polar_phonon_meV": 37}, "ground_state": {"method": "r²SCAN", "program": "dft", "energy_above_hull_meV_per_atom": 31, "magnetic_order": "none"}, "notes_on_the_results": {"notes": ["ε∞ is 5.76 and ε₀ is 16.0, and 1/ε∞ − 1/ε₀, as a mean over directions, is 0.111. The longitudinal polar modes that screen most lie between 20 and 51 meV.", "Electrons, at the zone-boundary point k = (0, 1, 0): the conductivity mass is 0.61, and α uses ⟨√m⟩² = 0.68. Summed over the polar modes, α is 1.82, and with a mean phonon of 37 meV the length √(ħ/2mω) is 12.4 Å. The polaron is bound by 68.0 meV, and its mass is 0.91. With the band's anisotropy, the coupling adds to the polaron's mass, to first order, as α = 2.07 would in a round band. By direction and band, the masses run from about 0.34 to 2.0 or more, so one mass stands for them only roughly.", "Holes, at Γ: the conductivity mass is 0.97, and α uses ⟨√m⟩² = 0.86. Summed over the polar modes, α is 2.02, and with a mean phonon of 37 meV the length √(ħ/2mω) is 10.9 Å. The polaron is bound by 76.8 meV, and its mass is 1.5. With the band's anisotropy, the coupling adds to the polaron's mass, to first order, as α = 2.32 would in a round band. By direction and band, the masses run from about 0.31 to 1.3 or more, so one mass stands for them only roughly.", "Each band within 0.12 eV of an edge is calculated out to 0.4 Å⁻¹ from it, and interpolated smoothly between the calculated directions. The conductivity mass is from the carriers' mean squared speed in those bands, by Boltzmann's weights. Their kT is set to two fifths of the phonons' energy, so that a parabolic band's current would be carried at that energy.", "For the coupling and the range of masses, a band is taken as a parabola in each direction, which understates α and the polaron's mass where it flattens further out. Where it doesn't reach the phonons' energy, the parabola is fitted where it comes nearest to that, and is rough. In the coupling, a split-off band counts by its Boltzmann factor at 300 K, or is left out if it's over 0.04 eV away and flat in some direction. A polaron's mass is the conductivity mass times the factor that Feynman's whole solution gives for the ellipsoid that best fits its band."]}, "run_times": {"this_property": ["r²SCAN DFPT Γ-point phonons, permittivity and Born charges with their ground state (18 atoms, 81 k-points, further k-points of its own for the field's response): 93 s on 16 vCPUs (AMD EPYC).", "r²SCAN single point with band energies, 2 runs (18 atoms, 24 k-points, bands at 56 k-points): 17 to 21 s each on 16 vCPUs (AMD EPYC).", "Together these used 35 vCPU-minutes."]}}